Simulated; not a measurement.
{"formula": "Y6WO12", "space_group": "R-3", "property": "point defect", "of": {"defect": "Nb on W's site"}, "method": {"name": "r²SCAN supercell at one k-point, searched from several starting structures in PBEsol, relaxed in VASP, given its energies by single points in our DFT code, corrected for its size, and set against HSE06's band edges", "program": "VASP 6.6.1 for the supercells' structures, with our DFT code for their energies, our DFT code for the band edges and the permittivity, and pydefect 0.10.1 for the correction", "known_error": "Twenty-four acceptors' levels were 0.26 eV from measured ones on average, and mostly too deep, and localised holes were up to 0.8 eV too deep; formation energies were 0.5 eV off for Schottky and Frenkel pairs, nearly all in halides, and a like calculation of neutral oxygen vacancies was 0.8 eV off. All those tests but the oxygen vacancies' had VASP's energies for the supercells, and not our DFT code's. The cells weren't relaxed again in our DFT code, which would usually change the energies only slightly. A capture's relaxation and emission peak are more sensitive to that."}, "notes": ["Charges from +1 to −1 were calculated, in a supercell of 76 atoms whose images lie 9.8 Å apart. There, at one mean-value k-point, away from Γ, VASP relaxed seven defect structures with PBEsol, and then, with r²SCAN, the best at each charge that the defect held. A relaxation stops, often at its first step in the second functional, once it is predicted to gain under 4 meV more in the first or 8 meV in the second, and that gain is counted. One that runs out of steps may have up to 50 meV left. The size correction (after Kumagai and Oba) uses a static permittivity of 17 to 25 by axis.", "Where Nb has a partly filled d or f shell, its levels are less sure, since r²SCAN misplaces such a shell.", "This Nb has no valence electron left to give once the defect's charge is −1, so at +1 the further holes are on the host's atoms, some of which may have formed a new bond. Only the nearest neighbours are listed, so longer bonds may be left out. In such a compound of W, HSE06's gap may be too wide as well as too narrow, and the levels' depths err with it. The edges' error also passes into the formation energies of charged states, and of those with a shallow or localised carrier.", "The remaining notes are on the crystal's structure and ground state.", "In a wide-gap oxide of Ti, V, Nb, Ta, Mo or W, the gap in r²SCAN is typically 0 to 15% below the measured edge of absorption, by our tests."], "caution": "Some of these results are doubtful; see the notes after them.", "structure": {"cell": {"a": 9.762, "c": 9.324}, "sites": [["Y", "18f", 0.0419, 0.2545, 0.6439], ["W", "3a", 0, 0, 0], ["O", "18f", 0.0318, 0.2234, 0.4002], ["O", "18f", 0.0374, 0.1824, 0.8878]], "relaxed_in": "r²SCAN", "starting_structure": "a measured one from the Crystallography Open Database"}, "values": {"host_band_gap_eV": 4.53, "stable_charges": null, "transition_levels": [{"charges": "+1/0", "above_valence_band_eV": null, "below_conduction_band_eV": null}, {"charges": "0/-1", "above_valence_band_eV": null, "below_conduction_band_eV": null}], "formation_energy_with_fermi_level_at_valence_band_top_eV": {"+1": null, "0": 1.03, "-1": 2.01}, "formation_energy_with_fermi_level_in_mid_gap_eV": -0.26, "growth_for_these_energies": {"favours_the_defect": "most", "chemical_potentials_from_elements_at_0_K_eV": {"Nb": -8.38, "W": -7.54}, "in_equilibrium_with": ["O₂ gas at 1000 K and 1 bar", "solid Y₂O₃ from the Materials Project", "solid Y₁₁Nb₃O₂₄ (structure by analogy)"]}, "unpaired_electrons": {"+1": null, "0": 1, "-1": 0}, "capture_of_a_carrier": {"charge_before": 0, "captures": "electron", "zero_phonon_line_eV": 3.56, "relaxation_energy_eV": 1.19, "mean_phonon_energy_meV": 52, "huang_rhys_factor": 22.6, "classical_barrier_to_nonradiative_capture_eV": 1.19, "emission_peak_if_radiative_eV": 2.37, "emission_width_at_300_K_eV": 0.67}}, "ground_state": {"method": "r²SCAN", "program": "our DFT code", "energy_above_hull_meV_per_atom": 0, "magnetic_order": "none"}, "notes_on_the_results": {"notes": ["Aligned by the mean electrostatic potential, HSE06's valence-band top lies 0.75 eV below r²SCAN's, and its conduction-band bottom 0.39 eV above r²SCAN's, whose gap is 3.39 eV with the supercell's settings. These values leave out spin–orbit coupling, which narrows the ground state's gap by 0.09 eV. Unless it is said below, a deep level stays put while those edges move, so its depth changes by that edge's shift.", "The formation energies and levels are from single points in our DFT code with r²SCAN, at the same k-point, on the structures that VASP relaxed: the perfect cell's and the defect's at charges of +1 and −1, and also as the trapped hole distorts it. The elements' energies are our DFT code's too, as the chemical potentials are. The structures, the spins, the orbitals that decide which states count and the relaxation that follows a capture are VASP's. So are r²SCAN's own gap and band edges above, and the energy by which the perfect crystal traps a carrier, which therefore compares only roughly with the energies here.", "The level (+1/0) isn't settled, since if the localised hole comes out too deep, it comes out too near the valence band. At the level (0/−1) the hole is localised on a pair of O that were 2.73 Å apart. Its energy is taken from the orbital that it empties, in the distorted cell with that orbital filled, since r²SCAN would spread it out, and moves with the valence-band top from r²SCAN to HSE06.", "At a charge of −1, it has 6 O at 2.02 Å, where W had 6 O at 1.94 Å. At a charge of +1, it has 6 O at 1.88 to 2.19 Å, where W had 6 O at 1.94 Å, and lies 0.4 Å off the site. At a charge of 0 the defect has the localised hole. It is shared by two O, which close from 2.73 to 2.46 Å and hold 36% and 35% of its orbital.", "At a charge of 0 the defect can capture an electron from the conduction-band bottom, which frees 3.56 eV. The atoms then move, by 2.7 amu^½ Å in mass-weighted distance, and give 1.19 eV to phonons, so the emission peaks at 2.37 eV. Of that relaxation, 0.34 eV is the correction for the cell's size, mostly for the ions' polarisation beyond it. The motion and its forces are only those within the cell. By the forces that set off that motion, the phonons' mean energy is 52 meV, and so the Huang–Rhys factor is 23. That makes the band 0.59 eV wide at half its height in the cold, and 0.67 eV at 300 K. The two states' parabolas cross 1.2 eV up, which is the classical barrier to capture without light. Any error in HSE06's gap passes into these energies. Stiff modes rule the phonons' mean energy, so the Huang–Rhys factor is a lower bound. The electron is taken from its band's edge, though by this method it first traps itself in this crystal, by 0.87 eV, which would lower the zero-phonon line by as much. In our tests in GaN, this method's emission peaks were 0.15 to 0.9 eV too low.", "By this method a hole also traps itself in the perfect crystal, by 0.74 eV, so no more than the rest of its depth binds it to the defect.", "O₂ is taken as no richer than at 1000 K and 1 bar, and all else is at 0 K. With the Fermi level less than 2.53 eV below the conduction-band bottom its energy is below zero, so it would form until it had pushed the Fermi level back.", "With two or more holes, this defect may have a lower structure than the search found, since two O atoms can then bond, and not every pair was tried. So the values that this is likeliest to change aren't given, and the others are for the structures that were found."]}, "run_times": {"this_property": ["Our DFT code, r²SCAN single point, 5 runs: from 8 s (19 atoms, 54 k-points) to 27 s (76 atoms, 1 k-point) on 4 vCPUs (Intel Xeon), summing to 78 s.", "Our DFT code, HSE06 single point with band energies (19 atoms, 3×3×3 k-mesh, bands at 4 k-points): 59 s on 16 vCPUs (AMD EPYC).", "Our DFT code, r²SCAN single point with band energies, 2 runs (19 atoms, 100 k-points): 9 s (bands at 14 k-points) and 12 s (bands at 4 k-points) on 4 vCPUs.", "Our DFT code, r²SCAN DFPT Γ-point phonons, permittivity and Born charges with their ground state (19 atoms, 54 k-points, further k-points of its own for the field's response): 30 s on 16 vCPUs (AMD EPYC).", "pydefect, finite-size charge corrections, 12 runs: 2 to 4 s each on 4 vCPUs (AMD EPYC), summing to 32 s.", "Its runs, timed or not, include those on the perfect crystal, and any on an element, but not those behind its hull of competing phases."]}}